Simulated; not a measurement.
{"formula": "VBO3", "space_group": "R-3c", "property": "relaxed structure and ground state", "method": {"name": "revPBE", "program": "dft", "in_general": "The crystal is relaxed with density functional theory in a plane-wave PAW code, using revPBE, a GGA functional, with spin. DFT starts from a learned potential's guess (PET-MAD or PET-OMat) where that lies near the starting structure, and from the starting structure too where the guess goes far. A few collinear magnetic orders are tried wherever a moment survives, and the relaxation keeps the starting symmetry unless such an order lowers it. All this is at 0 K, for perfectly ordered crystals, without zero-point energy, spin–orbit coupling, a Hubbard U or long-range dispersion forces.", "caveats": ["The ground state's runs didn't search the filling of the open d or f shell, so a state of lower energy, perhaps with a gap, may have been missed."]}, "values": {"volume_Å3_per_atom": 9.3, "density_g_per_cm3": 3.92, "formation_energy_eV_per_atom": -2.159, "band_gap_eV": 0.0, "magnetic_order": "ferromagnetic", "net_spin_moment_μB_per_formula_unit": 2.0, "largest_atomic_spin_moment_μB": 1.61}, "structure": {"cell": {"a": 4.662, "c": 14.824}, "sites": [["V", "6b", 0, 0, 0], ["B", "6a", 0, 0, 0.25], ["O", "18e", 0.2987, 0, 0.25]], "relaxed_in": "revPBE", "starting_structure": "a measured one from the Crystallography Open Database", "before_relaxation": {"space_group": "R-3c", "cell": {"a": 4.62, "c": 14.509}, "sites": [["V", "6b", 0, 0, 0], ["B", "6a", 0, 0, 0.25], ["O", "18e", 0.3003, 0, 0.25]]}}, "measured": ["Measured at an unlisted temperature: a = 4.620 Å and c = 14.509 Å (Huppertz and Haberer, Zeitschrift für Naturforschung B 63, 713, 2008; COD 7209472). That crystal was made under high pressure. The relaxed volume is 4.0% larger. In the measured cell, the relaxed fractional coordinates put every atom within 0.01 Å of its measured place."], "notes_on_the_results": {"notes": ["Relaxed VBO₃: space group R-3c, 10 atoms in the primitive cell, 9.30 Å³ per atom, 3.92 g/cm³", "Neighbours: V has 6 O at 2.05 Å [VO₆ octahedron]. B has 3 O at 1.39 Å. O has 1 B at 1.39 Å and 2 V at 2.05 Å. The shortest V–V distance is 3.65 Å.", "Formation energy: −2.159 eV per atom, from bcc V (space group Im-3m), α-rhombohedral B (space group R-3m) and O₂ molecules.", "Magnetism: ferromagnetic, with a net moment of 2.00 μB per formula unit (μ₀M = 0.501 T). The moments within atomic spheres, whose radii are about 0.4 of each atom's shortest bond and so grow with it, are V 1.61 μB.", "This is the lowest state found from 12 collinear starts. On the structure relaxed from parallel spins, rougher runs with fewer k-points give the states these energies in meV per V, by the share of V–V pairs that are opposed: parallel, 0; 1/6 at 3.65 Å and 1/3 at 4.66 Å, +19.1; 1/3 at 3.65 Å and 2/3 at 4.66 Å, +34; half at 3.65 Å and 2/3 at 4.66 Å, +41; all at 3.65 Å and none at 4.66 Å, +78. With each relaxed and with the full k-points, the best other state of short period lies 32 meV per V higher. An order that turns over less often, as with two layers up and two down, or unevenly, as with one spin in four, lies closer to parallel spins, at +18.2 meV per V with the full k-points, but isn't counted as the best other state. The list leaves out further states, from +44 up.", "The V ions lie on a symmetry axis with their d level partly filled. Uniform strains that split it led to no clearly lower state, but no run started from a Jahn–Teller distortion that alternates from ion to ion. So revPBE could have missed a gap that needs such a distortion, or an order of the orbitals or charges.", "Band gap (revPBE): none, so it is a metal. The density of states at the Fermi level, averaged over about 0.1 eV, is 0.40 per eV per atom. Its spin polarisation is 100%, in favour of the majority spin. It is a half-metal: the minority spin has a gap of 3.99 eV, with the Fermi level 2.55 eV above the gap's lower edge."]}, "run_times": {"this_calculation": ["The learned potential PET-OMat, first guess at the structure, which DFT may not use (10 atoms): 8 s on 4 vCPUs (AMD EPYC).", "revPBE single point, 15 runs: from 5 s (10 atoms, 200 k-points, spin-polarised, light settings) to 22 s (10 atoms, 11×11×11 k-mesh, spin-polarised) on 4 vCPUs, summing to 2.5 min.", "revPBE single point, 4 runs (spin-polarised): from 6 s (10 atoms, 1,600 k-points) to 46 s (40 atoms, 400 k-points) on 16 vCPUs, summing to 89 s.", "revPBE relaxation, 5 runs (spin-polarised): from 8 s (10 atoms, 448 k-points, 6 steps) to 36 s (10 atoms, 400 k-points, 7 steps) on 16 vCPUs, summing to 92 s.", "revPBE single point with band energies, 2 runs (10 atoms, 1,600 k-points, spin-polarised): 8 s (bands at 8 k-points) and 16 s (bands at 264 k-points) on 16 vCPUs (Intel Xeon).", "Together these used 65 vCPU-minutes."]}}